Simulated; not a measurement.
{"property": "binding of a point defect to a dislocation", "host": "Si", "host_structure": "diamond-cubic", "dislocation": "Frank partial of vacancy type", "burgers_vector": "1/3⟨111⟩, 3.14 Å long", "line": "⟨110⟩", "fault_plane": "{111}", "form": "5/7 ring, with every atom fourfold (rings as seen along the line), which in r²SCAN lies 0.07 eV/Å above the lowest form found", "defect": "S in place of Si", "series": ["Substitutes for Si, and its vacancy, at the Frank partial of vacancy type in Si, by defect", "S in place of Si at the dislocations of Si, by dislocation", "Substitutional S at the Frank partial of vacancy type in diamond-cubic elements, by host"], "definition": "The defect's energy in the perfect crystal less that at its best place found at the core, each over the same cell without it, so that a positive value means attraction. The defect is defined by the atoms added and removed, and may take any shape. The main value has the Fermi level at the middle of each method's own gap, and on each side the charge that HSE06 makes stable there, among those found. The cores' own bands keep their filling.", "cell": "A periodic cell of 616 atoms, 15.4 Å long along the line, has two straight dislocations of opposite sign, joined by a ribbon of intrinsic stacking fault. Each lies 16 Å from the nearest other, and the cell was strained to cancel its mean stress, except along the line. One dislocation takes the defect.", "method": "Plane-wave PAW DFT in our DFT code, at 0 K, with no vibrations or spin–orbit coupling. Every run has a cutoff of 330 eV (the middle of its fade, and below the program's default for many elements) and Gaussian smearing of 0.01 eV. r²SCAN relaxed the structures, at its own lattice. The values in HSE06 and a dielectric-dependent r²SCAN hybrid (8.5% exact exchange, which is 1/ε∞ in r²SCAN) are single points on those. Each supercell's energy follows our DFT code's search for lower electronic states, magnetic ones included. The reference is a perfect supercell of 576 atoms with the same length along the line. Forces are under 0.02 eV/Å, at the k-point (¼, ¼, ¼). Charged cells have Kumagai and Oba's correction, with r²SCAN's static permittivity (a mean of 11.7), and the two cells are aligned by the potential at the atoms farthest from the cores. A charge counts only where our own test finds its carriers bound to the defect, and not spread through the cell or along a core. A carrier that only a hybrid's own relaxation would trap is missed.", "search": "At the core the learned potential PET-MAD made 65 relaxations, from unlike sites and from random leaps. At each charge of the main search another learned potential relaxed 45 starts. DFT relaxed 14 structures: the lowest of those and some sites picked for their strain or bonding, and at other charges its own lowest. The perfect crystal was searched likewise, with 7 in DFT.", "known_errors": "This kind of calculation missed its small check against measurements. In Si, r²SCAN binds neutral O 44% and neutral B 90% more strongly than measured, and neutral Au 53% more weakly, though measurements average over sites. A weaker check of sites, mostly against images of nitride alloys, passed with 9 of 10: in eight cases in GaN, AlN and diamond (four from one experiment) r²SCAN puts the solute on the observed side of the core, as its size alone would, and in GaN it picks the dislocation that gathers more Al, but not the one that gathers more Mg. Binding energies in other hosts, and the charge levels, are unchecked. In 15 repeats, a cell with 1.8 times the atoms changed r²SCAN's binding by 0.025 eV (3%) on average, and by up to 0.08 eV (20%) for a charged dopant in GaAs. In 5, a longer line changed it by 0.016 eV (1%) on average. In 29 random cases, two searches from different seeds, one twice as wide and neither with exchanges of atoms, gave main values within 0.05 eV in 25. For a vacancy and an interstitial in SiC they differed by 0.6 and 0.7 eV (19 and 66%). In 6 cases the energy at some charge differed by over 0.1 eV, so the other charges and the levels are less sure. On 67 bindings in 14 semiconductors, r²SCAN in VASP differed by 0.024 eV (2%) on average, and at most by 0.18 eV (43%), for Cu in InP. That leaves out five in which VASP ended in another spin state, and those in which it gave no value. In 58 tests of r²SCAN, PBEsol and RPBE on small cells, these settings gave forces within 0.5% of those at 600 eV with the default cores.", "charge": {"at_the_core": 0, "in_the_perfect_crystal": 1}, "binding_energy_eV": {"r²SCAN": 1.86, "HSE06": 1.88, "dielectric-dependent r²SCAN hybrid": 1.92}, "agreement": "All find attraction. They span 0.06 eV, or 3% of their mean size.", "by_charge": {"+2": {"r²SCAN at the core": "3 Si at 2.19–2.28 Å, 0.0 μB", "r²SCAN in the perfect crystal": "4 Si at 2.43 Å, 0.0 μB", "binding_eV": {"r²SCAN": 1.38, "HSE06": 1.3}}, "+1": {"r²SCAN at the core": "3 Si at 2.19–2.28 Å, 1.0 μB", "r²SCAN in the perfect crystal": "4 Si at 2.44–2.47 Å, 1.0 μB", "binding_eV": {"r²SCAN": 1.57, "HSE06": 1.62}}, "0": {"r²SCAN at the core": "2 Si at 2.23–2.27 Å, 0.0 μB", "r²SCAN in the perfect crystal": "4 Si at 2.46–2.48 Å, 0.0 μB", "binding_eV": {"r²SCAN": 2.06, "HSE06": 2.23}}, "−2": {"r²SCAN at the core": "leaves electrons in a band", "r²SCAN in the perfect crystal": "leaves electrons in a band"}}, "charge_levels": {"about": "Transitions between the charges that count, in eV above the perfect crystal's valence edge, so with no shallow, hydrogen-like ones. HSE06 has only the charges that r²SCAN makes stable, or nearly so, in or near its gap, at the core or in the crystal. The core's are given only within the window in which the clean core stays neutral, as judged by the clean array's bands and by opening a bond to trap two carriers.", "r²SCAN": {"crystal's_gap": 0.77, "in_the_perfect_crystal": {"+2/+1": 0.23, "+1/0": 0.58}, "window": [0.15, 0.54], "at_the_core": "none found", "binding_eV_with_the_Fermi_level_at_the_window's_ends": [1.54, 2.01]}, "HSE06": {"crystal's_gap": 1.15, "in_the_perfect_crystal": {"+2/+1": 0.55, "+1/0": 0.92}, "window": [0.17, 0.92], "at_the_core": {"+2/+1": 0.23, "+1/0": 0.32}, "binding_eV_with_the_Fermi_level_at_the_window's_ends": [1.3, 2.22]}}, "by_place": {"about": "r²SCAN's binding at each unlike place that it relaxed, with the charge 0 there and in the perfect crystal. It leaves out 2 where the defect didn't hold that charge or the other dislocation changed, which may be lower.", "columns": ["x from the core's middle (Å)", "y", "the clean site's volume (% over the crystal's)", "nearest atoms", "binding (eV)"], "rows": [[1.9, -1.4, 5.8, "2 Si at 2.23–2.27 Å", 2.06], [-0.6, -0.2, -3.4, "2 Si at 2.19 Å", 1.71], [-1.1, 1.3, -5.0, "3 Si at 2.18–2.27 Å", 1.7], [-3.2, 0.9, -10.0, "4 Si at 2.26–2.42 Å", 1.01], [2.6, 3.2, 9.8, "3 Si at 2.30–2.35 Å", 1.0]]}, "structures_in_r²SCAN": {"about": "Of the main states. Atoms are given in Å from the guest, with z along the line, and at the core y normal to {111}. The crystal's nearest neighbours are 2.36 Å apart. A Löwdin charge depends on its basis, and suits only a comparison of the two places.", "clean_core": {"period_ang": 3.85, "in_7.70_ang_of_line": {"rings_of_3_4_5_or_7_atoms": {"5": 4, "7": 6}, "atoms_without_their_four_usual_neighbours": {}}, "shortest_and_longest_bonds_ang": {"Si–Si": [2.26, 2.56]}, "least_and_greatest_bond_angle_deg": [85, 134]}, "at_the_core": {"ang_from_the_core's_middle": 2.4, "side": "away from the extra half-plane (stretched)", "clean_site's_Voronoi_volume_percent_over_the_crystal's": 5.8, "clean_site's_neighbours": {"Si": 4}, "electron's_potential_energy_at_the_clean_site_over_the_far_atoms'_eV": -0.27, "nearest_atoms": "2 Si at 2.23–2.27 Å", "ang_off_its_site": 0.76, "host_atoms_that_moved_over_0.3_bonds": 0, "Lowdin_charge_e": -0.31, "moment_added_to_the_cell_muB": 0.0, "atoms": ["S 0.00 0.00 0.00", "Si -0.21 -2.22 -0.07", "Si 0.95 1.27 1.62", "Si -1.86 1.47 -1.75", "Si 0.44 1.70 -2.52", "Si -2.11 1.27 2.30", "Si -0.18 0.40 3.42", "Si 0.94 -2.88 1.81", "Si 0.82 -2.74 -2.13", "Si -2.56 2.50 0.25", "Si 2.76 0.74 -2.21", "Si 3.18 0.64 1.61", "Si 3.08 -1.78 1.70", "Si -3.52 -0.36 -1.88", "Si 2.97 -1.70 -2.15", "Si -2.37 -3.32 -0.04", "Si -0.28 -2.06 3.65"]}, "in_the_perfect_crystal": {"nearest_atoms": "4 Si at 2.44–2.47 Å", "ang_off_its_site": 0.01, "host_atoms_that_moved_over_0.3_bonds": 0, "Lowdin_charge_e": -0.08, "moment_added_to_the_cell_muB": 1.0, "guest's_Hirshfeld_moment_muB": 0.06, "charge_correction_eV": 0.07, "atoms": ["S 0.00 0.00 0.00", "Si 0.00 2.44 0.00", "Si -2.31 -0.82 0.00", "Si 1.16 -0.82 -2.01", "Si 1.16 -0.82 2.01", "Si -1.12 3.13 -1.94", "Si 2.25 3.13 0.00", "Si -1.12 3.13 1.95", "Si -2.20 -3.16 0.00", "Si -3.33 0.01 -1.94", "Si -3.33 0.01 1.95", "Si 1.11 -3.16 -1.91", "Si 3.35 0.01 -1.91", "Si -0.02 0.01 -3.86", "Si 1.11 -3.16 1.91", "Si -0.01 0.01 3.86", "Si 3.35 0.01 1.91"]}}, "run_times": ["r²SCAN relaxation of the host alone in the dipole's cell, with a search for lower electronic states, in our DFT code (616 atoms): 462 s on 32 vCPUs (AMD EPYC).", "a search of a defect's sites and shapes, with the learned potential PET-MAD, 2 runs (576 to 616 atoms): 152 to 307 s each on 16 vCPUs (AMD EPYC).", "r²SCAN relaxation of the defect in the dipole's cell, with a search for lower electronic states, in our DFT code, 14 runs (616 atoms): 29 to 140 s each on one H100.", "relaxations with a learned potential, and not DFT, 8 runs (576 to 616 atoms): 3 to 13 s each on one shared H100.", "r²SCAN relaxation of the host after the guest has left, in the dipole's cell, with a search for lower electronic states, in our DFT code, 2 runs (616 atoms): 28 to 31 s each on one H100.", "HSE06 single point of the defect in the dipole's cell, with a search for lower electronic states, in our DFT code, 3 runs (616 atoms): 52 to 54 s each on one H100.", "HSE06 single point of the host alone in the dipole's cell, with a search for lower electronic states, in our DFT code (616 atoms): 51 s on one H200.", "r²SCAN relaxation of carriers that the clean core traps, in the dipole's cell, with a search for lower electronic states, in our DFT code, 2 runs (616 atoms): 401 to 707 s each on 32 vCPUs (AMD EPYC).", "dielectric-dependent r²SCAN hybrid single point of the defect in the dipole's cell, with a search for lower electronic states, in our DFT code (616 atoms): 69 s on one H100.", "dielectric-dependent r²SCAN hybrid single point of the host alone in the dipole's cell, with a search for lower electronic states, in our DFT code (616 atoms): 67 s on one H200.", "r²SCAN relaxation of the host alone in the perfect supercell, with a search for lower electronic states, in our DFT code (576 atoms): 321 s on 32 vCPUs (AMD EPYC).", "r²SCAN relaxation of the defect in the perfect supercell, with a search for lower electronic states, in our DFT code, 7 runs (576 atoms): 27 to 70 s each on one H100.", "HSE06 single point of the defect in the perfect supercell, with a search for lower electronic states, in our DFT code, 3 runs (576 atoms): 45 to 50 s each on one H100.", "HSE06 single point of the host alone in the perfect supercell, with a search for lower electronic states, in our DFT code (576 atoms): 47 s on one H100.", "dielectric-dependent r²SCAN hybrid single point of the defect in the perfect supercell, with a search for lower electronic states, in our DFT code (576 atoms): 61 s on one H100.", "dielectric-dependent r²SCAN hybrid single point of the host alone in the perfect supercell, with a search for lower electronic states, in our DFT code (576 atoms): 56 s on one H200."]}